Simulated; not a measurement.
{"formula": "Fe5IrPt4", "space_group": "Pmmm", "property": "magnetocrystalline anisotropy and orbital moments", "method": {"name": "r²SCAN with spin–orbit coupling, in the projected form, by second variation, summed by tetrahedra", "program": "dft", "known_error": "On 20 ferromagnetic metals in our tests, given their measured structures and orders, it had the measured easy direction for 16 and the anisotropy constant within a factor of two for 10, but another order can reverse its sign. r²SCAN has no unique form for spins that can tilt. On 60 random magnets with small cells, in the DFT code but with smearing, older PAW data and coarser k-meshes, the spin–orbit part in its multicollinear form, which we trust less, differed from the projected form's by a median of 21%, and had the other sign for 6. In the projected form, second variation came within 10% of self-consistent runs for 56 of the 58 of those that had both."}, "notes": ["With so heavy an element, second variation can be a third off a self-consistent result.", "The anisotropy is for 0 K, and includes the dipolar energy. We haven't tested the orbital moments against measurements.", "The remaining notes are on the crystal's structure and ground state.", "r²SCAN puts the magnetic metals Cr, Fe and Co too low in energy beside many of their compounds, so one that has been made can seem unstable, most of all where that element is among its competing phases.", "r²SCAN can give a metal moments that are too large, or that the real one lacks, and can choose the wrong order."], "values": {"anisotropy_constant_MJ_per_m3": 0.42, "anisotropy_energy_meV_per_magnetic_atom": 0.073, "easy_axis": "a", "hard_axis": "b", "direction_is_clear_of_the_k_point_error": true, "orbital_moments_μB": {"spins along a": {"Fe1": 0.061, "Fe2": 0.063, "Fe3": 0.077}, "spins along c": {"Fe1": 0.06, "Fe2": 0.058, "Fe3": 0.083}}}, "structure": {"cell": {"a": 2.779, "b": 3.572, "c": 13.903}, "sites": [["Fe", "1a", 0, 0, 0], ["Fe", "2q", 0, 0, 0.2018], ["Fe", "2q", 0, 0, 0.4048], ["Ir", "1h", 0.5, 0.5, 0.5], ["Pt", "2t", 0.5, 0.5, 0.1004], ["Pt", "2t", 0.5, 0.5, 0.301]], "relaxed_in": "r²SCAN", "starting_structure": "a calculated one from the Alexandria database"}, "ground_state": {"method": "r²SCAN", "program": "dft", "energy_above_hull_meV_per_atom": 12, "magnetic_order": "antiferromagnetic"}, "notes_on_the_results": {"notes": ["In the calculated order, spins are opposed in all of the Fe3–Fe3 pairs at 2.65 Å and in all of the Fe1–Fe1 pairs at 2.78 Å. An element's sites are numbered as they come in the structure. The real crystal's pattern can be another.", "Spin–orbit coupling is added to the collinear state by second variation. In r²SCAN the spin moments within atomic spheres are Fe1 ±3.34, Fe2 ±3.35, Fe3 ±3.27 μB.", "The easiest direction is a. Spins along c cost 0.073 meV per magnetic atom more, and along b, the hardest, 2.444. The barrier between the first two is K = 0.42 MJ/m³, to within about 0.09 from the k-points and how they are summed.", "In meV per magnetic atom, the energy along c less that along a is made of +0.041 from spin–orbit coupling in second variation with smearing, +0.031 from removing the smearing and +0.000 from the dipolar fields between the atoms (without a sample's shape). Half the change in each element's spin–orbit energy is Fe −0.007, Ir +0.087, Pt −0.088. That splits what two elements cause together equally between them, and would add up to the first part if second order were exact. Here the shares add up to −0.009, which is far from it, so they are at best a rough guide to which element causes the anisotropy.", "Orbital moments are means over a site's atoms, projected on orthogonalised (Löwdin) atomic orbitals, in second variation, and positive where parallel to the atom's spin.", "The dipolar part is summed over the spin density of the run without spin–orbit coupling. It leaves out each atom's field on itself, taking an atom to be all the points that lie nearest to it.", "In its projected form, r²SCAN sees the spin density only along the direction that is being tested, so a tilt of the spins away from that direction has no exchange field.", "The finest k-mesh has 5,103 points. The directions' energies are summed on it by tetrahedra, which have no smearing but converge more slowly with the k-mesh. The density, the spin and orbital moments and the elements' shares have a Gaussian smearing of 0.1 eV. The PAW data and the cutoff, of 627 eV, are the defaults of the DFT code."]}, "run_times": {"this_property": ["r²SCAN single point (20 atoms, 189 k-points, spin-polarised): 62 s on 8 vCPUs (Intel Xeon).", "NumPy and SciPy, dipolar sum over the spin density: 16 s on 8 vCPUs (Intel Xeon).", "r²SCAN single point with force-theorem magnetic anisotropy, continued from the converged state, 2 runs (20 atoms, 189 k-points, spin-polarised): 14 min (1,512-point k-mesh for the non-self-consistent bands) and 29 min (5,103-point k-mesh for the non-self-consistent bands) on 8 vCPUs (Intel Xeon).", "Together these used 5.9 vCPU-hours."]}}